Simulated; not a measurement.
{"formula": "Ba2InSbSe5", "space_group": "Cmc2_1", "property": "relaxed structure and ground state", "method": {"name": "B3LYP", "program": "dft", "in_general": "The crystal is relaxed with density functional theory in a plane-wave PAW code, using B3LYP, a hybrid functional that was fitted to molecules, with a fifth of exact exchange, with spin. DFT starts from a learned potential's guess (PET-MAD or PET-OMat) where that lies near the starting structure, and from the starting structure too where the guess goes far. A few collinear magnetic orders are tried wherever a moment survives, and the relaxation keeps the starting symmetry unless such an order lowers it. All this is at 0 K, for perfectly ordered crystals, without zero-point energy, spin–orbit coupling, a Hubbard U or long-range dispersion forces. Here r²SCAN relaxes each crystal first and searches its magnetic orders. B3LYP then relaxes it again on a coarser k-mesh, and its energy is corrected to the usual mesh by the change that r²SCAN shows between the two. In HSE06, where we tested it, that leaves an error of about 2 meV per atom in an insulator, and up to 20 in a metal. Where both functionals give a crystal no moments and a gap of over 0.15 eV, and r²SCAN shows that the coarser mesh displaces its structure, that is corrected in the same way."}, "values": {"volume_Å3_per_atom": 32.44, "density_g_per_cm3": 5.15, "band_gap_eV": 1.86, "least_direct_gap_eV": 2.28, "magnetic_order": "none"}, "structure": {"cell": {"a": 4.373, "b": 19.699, "c": 13.557}, "sites": [["Ba", "4a", 0, 0.1121, 0], ["Ba", "4a", 0, 0.1288, 0.3792], ["In", "4a", 0, 0.4397, 0.24], ["Sb", "4a", 0, 0.2192, 0.6619], ["Se", "4a", 0, 0.0418, 0.6317], ["Se", "4a", 0, 0.2803, 0.022], ["Se", "4a", 0, 0.3141, 0.3142], ["Se", "4a", 0, 0.351, 0.6867], ["Se", "4a", 0, 0.4968, 0.9069]], "relaxed_in": "B3LYP", "starting_structure": "a measured one from the Crystallography Open Database", "before_relaxation": {"space_group": "Cmc2_1", "cell": {"a": 4.305, "b": 18.968, "c": 13.034}, "sites": [["Ba", "4a", 0, 0.1133, 0], ["Ba", "4a", 0, 0.128, 0.3789], ["In", "4a", 0, 0.4389, 0.238], ["Sb", "4a", 0, 0.2205, 0.6642], ["Se", "4a", 0, 0.0442, 0.6281], ["Se", "4a", 0, 0.2834, 0.0225], ["Se", "4a", 0, 0.3099, 0.3173], ["Se", "4a", 0, 0.3561, 0.6868], ["Se", "4a", 0, 0.4982, 0.9101]]}}, "measured": ["Measured at 153 K: a = 4.305 Å, b = 18.968 Å and c = 13.034 Å (Hao et al., Journal of Solid State Chemistry, 2012; COD 1562734). The relaxed volume is 9.7% larger. In the measured cell, the relaxed fractional coordinates put every atom within 0.10 Å of its measured place."], "notes_on_the_results": {"notes": ["Relaxed Ba₂InSbSe₅: space group Cmc2_1, 18 atoms in the primitive cell, 32.44 Å³ per atom, 5.15 g/cm³", "Neighbours: Ba1 and Ba2 have 8 Se at 3.32 to 3.83 Å. In has 4 Se (1 at 2.59, 2 at 2.66 and 1 at 2.67 Å) [InSe₄ tetrahedron, angles 97 to 115°]. Sb has 5 Se (1 at 2.62, 2 at 2.89 and 2 at 3.08 Å) [SbSe₅ square pyramid; 1 more Se at 3.52 Å]. Se1 has 2 In at 2.66 Å (111° apart) and 2 Ba at 3.52 and 3.83 Å. Se2 has 2 Sb at 2.89 Å (98° apart) and 3 Ba (1 at 3.33 and 2 at 3.43 Å). Se3 has 1 In at 2.67 Å, 2 Sb at 3.08 Å and 3 Ba (2 at 3.64 and 1 at 3.76 Å). Se4 has 1 Sb at 2.62 Å and 4 Ba (2 at 3.42 and 2 at 3.43 Å). Se5 has 1 In at 2.59 Å and 4 Ba (2 at 3.32 and 2 at 3.40 Å). The shortest In–Sb distance is 3.96 Å.", "Elemental Sb couldn't be calculated in B3LYP, so there is no formation energy.", "Magnetism: no moments.", "r²SCAN had relaxed the crystal to 30.60 Å³ per atom.", "Band gap (B3LYP): 1.86 eV, indirect, from a point near k = (0.27, 0.93, 0) to Γ. The least direct gap is 2.28 eV, at Γ. On this structure r²SCAN's gap is 1.17 eV, and its least direct gap is 1.58 eV. Here k is in the reciprocal axes of the conventional cell."]}, "run_times": {"this_calculation": ["r²SCAN single point, 4 runs (18 atoms): from 32 s (10 k-points) to 2.1 min (80 k-points) on 4 vCPUs, summing to 4.6 min.", "r²SCAN relaxation (18 atoms, 20 k-points, 7 steps): 13 s on 16 vCPUs (AMD EPYC).", "B3LYP relaxation (18 atoms, 10 k-points, 8 steps): 5.0 min on 16 vCPUs (Intel Xeon).", "r²SCAN single point with band energies, 2 runs (18 atoms, 20 k-points): 10 s (bands at 19 k-points) and 22 s (bands at 55 k-points) on 16 vCPUs (AMD EPYC).", "r²SCAN single point with band energies (18 atoms, 20 k-points, bands at 14 k-points): 1.8 min on 4 vCPUs (Intel Xeon).", "B3LYP single point with band energies (18 atoms, 24 k-points, bands at 1 k-point): 56 s on 32 vCPUs (AMD EPYC).", "Together these used 2.5 vCPU-hours."]}}